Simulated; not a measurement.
{"material": "amorphous SiO₂/largely crystalline HfO₂ with an oxide layer of 75% P and 25% Ba", "family": "dipole layers between amorphous silica and largely crystalline hafnia", "design": {"dopant": "P", "codopant": "Ba", "share": 25}, "added_cations_1e14_per_cm2": {"Ba": 1.81, "P": 5.44}, "method": "Learned potentials made this structure. NEP89 quenched the two films, and PET-MAD relaxed them, and then, with every mass set to 25 u, melted the middle of the stack at 5000 K, held it at 3200 K for 4.5 ps, cooled it to 1400 K in 9 ps and then to 100 K, and relaxed it. r²SCAN at 500 eV (PAW, Γ point, dipole correction) then relaxed it for up to 12 steps, towards 0.12 eV/Å. Atoms tagged 0 stayed where the potentials put them, and those tagged 2 moved as one body. The undoped stacks' and crystalline oxides' values were calculated beforehand in the DFT code, with the same PAW files. A threshold shift is the vacuum step of a blank, which is the same stack with a layer of HfO₂, less this stack's. In trials with P alone, no chain of bonds joined the silica to the hafnia in 3 of 16 cells. The shift of such a cell is that of two separate faces with the oxide between them, and not of a bonded gate stack.", "check_against_measurements": "This method missed its check: for six elements, differences between mean shifts were 0.32 V off, where 0.25 was allowed and predicting no change gives 0.44. That supports a large change's direction, and not its size. The other quantities are unchecked. No measured shift was compared for Ba. No measured shift was compared for P.", "limits": "There is no silicon channel, gate metal or fixed charge, and the layer was put at the interface by hand. The potentials have no explicit long-range electrostatics. PET-MAD's energies favour large dipoles more than r²SCAN's do, so it probably exaggerates differences between layers. The slab's free faces can set its gap. The melt's height is fixed by an assumed volume for each oxide, which the added thickness mostly repeats.", "note": "This is one small glass. Its step scatters from glass to glass by 0.6 to 1.2 V, depending on the layer, so only the mean of many is a prediction. A state's shares are as the DFT code divides it among the atoms, and another division would give other shares.", "zero_of_the_shifts": "The blank only adds HfO₂ to HfO₂, which should shift nothing, yet its vacuum step lies 0.26 ± 0.05 V from that of the stack with no layer, for an unknown cause. So the zero of these shifts is unsure by about that much, and those from the blank were mostly more negative than the measured ones.", "threshold_shift_of_all_cells_V": {"mean": -0.817, "standard_error": 0.097, "cells": 127, "mean_from_the_stack_with_no_layer": -0.553}, "r2SCAN": {"vacuum_step_hafnia_less_silica_eV": 1.746, "slab_gap_eV": 2.875, "highest_filled_state_shares": {"O": 0.95, "Si": 0.0, "Hf": 0.05, "Ba": 0.0, "P": 0.0}, "lowest_empty_state_shares": {"O": 0.69, "Si": 0.3, "Hf": 0.0, "Ba": 0.0, "P": 0.0}, "threshold_shift_V": -2.2, "largest_force_left_eV_per_angstrom": 0.921, "dopants": {"Ba": {"effective_coordination_number": 5.78, "oxygen_bond_angstrom": 2.695, "share_of_its_oxygens_on_Si": 0.17, "share_of_its_oxygens_on_Hf": 0.5}, "P": {"effective_coordination_number": 3.87, "oxygen_bond_angstrom": 1.528, "share_of_its_oxygens_on_Si": 0.39, "share_of_its_oxygens_on_Hf": 0.39}}, "Si_O_Si_bridges": 43, "oxygens_on_one_Si": 10, "O_O_bonds": 0}, "structure_from_the_learned_potentials": {"cell_angstrom": [10.5, 10.5, 31.0], "elements": "O O Si Si Si O O O Si O O Si O O Si O Si O Si Si O O O O O Si O Si O O O O Si O Si Si O O Si O O O O Si O O O O O O Si O O Si O O O O O O Si O Si O Si Si O O O Si Si O O O O O O O Hf O O Hf O Hf O Hf Hf O Hf O Hf Hf O O Hf O O O Hf O O O O O O Hf O O Hf O O Hf O O Hf O Hf O Hf O Hf Hf Hf O Hf O Hf O O O Hf O O O O O O O O O Hf O O Hf O O Ba O O P O O P P P O P O O Ba O O P O O O O O O", "tags": "1110001110011001101110100001111000000010001001111010111100111110101110002211112111212211122112112221222112211121111121111221221112121211221111121111111111111111111111111", "positions_angstrom": [[4.484, 9.61, 11.182], [9.766, 0.768, 10.916], [0.184, 5.889, 11.028], [5.177, 0.056, 7.222], [10.236, 8.836, 7.607], [8.065, 0.122, 8.921], [3.899, 5.403, 12.181], [2.046, 10.098, 10.593], [6.452, 0.776, 12.935], [1.141, 4.42, 8.001], [4.697, 5.555, 6.041], [0.358, 1.574, 11.775], [8.069, 0.902, 13.39], [2.021, 5.082, 5.636], [1.091, 3.98, 6.435], [10.124, 7.142, 11.844], [4.452, 6.839, 11.606], [6.965, 6.523, 7.184], [9.118, 10.083, 10.033], [6.236, 5.662, 9.626], [0.952, 6.32, 9.665], [5.476, 10.496, 8.784], [7.628, 6.593, 9.488], [4.266, 1.364, 6.822], [8.49, 2.088, 7.192], [3.159, 6.142, 6.167], [2.283, 10.496, 5.851], [5.15, 0.358, 10.337], [7.9, 2.966, 11.934], [1.357, 2.116, 10.63], [5.101, 6.675, 10.147], [9.384, 10.019, 6.811], [2.674, 8.983, 6.365], [4.204, 9.258, 6.942], [2.622, 1.268, 6.835], [8.585, 3.684, 6.848], [8.774, 4.814, 8.028], [2.877, 6.382, 7.754], [2.409, 1.084, 9.962], [6.706, 0.15, 6.615], [2.934, 7.616, 5.483], [1.292, 8.655, 7.196], [1.188, 0.715, 12.893], [8.154, 0.487, 7.342], [1.854, 2.555, 6.256], [8.523, 9.103, 11.184], [2.901, 4.637, 10.019], [5.573, 1.865, 13.618], [6.681, 4.751, 10.863], [9.471, 7.399, 7.415], [8.104, 4.506, 11.577], [7.084, 4.106, 6.257], [8.0, 7.947, 13.411], [8.631, 2.398, 13.254], [6.388, 0.776, 11.264], [6.07, 9.776, 13.418], [10.009, 3.853, 6.002], [5.543, 4.683, 8.404], [3.038, 7.588, 11.322], [9.475, 4.844, 10.757], [9.212, 8.332, 12.425], [5.447, 7.342, 12.759], [2.972, 9.18, 11.537], [2.164, 1.002, 8.394], [6.428, 8.262, 13.671], [2.068, 5.464, 8.817], [10.186, 2.596, 12.814], [3.942, 1.459, 10.276], [8.356, 5.292, 12.98], [8.352, 6.4, 8.047], [6.032, 5.204, 6.931], [10.206, 9.215, 9.188], [9.392, 3.301, 23.873], [1.886, 10.162, 23.254], [10.356, 1.495, 21.517], [6.567, 5.104, 14.694], [1.229, 10.092, 15.166], [2.391, 8.134, 18.918], [3.328, 8.562, 23.702], [6.426, 6.695, 17.344], [7.75, 3.895, 21.876], [1.36, 10.214, 17.426], [9.97, 8.646, 25.517], [5.924, 3.647, 22.664], [1.916, 1.567, 25.179], [3.097, 1.526, 23.516], [7.34, 0.137, 19.828], [5.13, 5.694, 22.636], [7.697, 3.133, 19.993], [4.146, 3.344, 23.668], [8.703, 1.383, 23.668], [0.709, 10.254, 21.558], [3.412, 7.949, 21.713], [6.827, 4.718, 24.413], [5.987, 0.178, 22.725], [6.156, 9.377, 20.997], [9.782, 6.996, 23.631], [7.229, 7.709, 25.444], [5.954, 6.582, 24.492], [3.238, 9.917, 17.094], [9.897, 10.137, 23.377], [1.521, 3.518, 23.379], [1.997, 8.614, 25.332], [6.779, 2.061, 23.689], [10.062, 8.549, 21.17], [0.643, 6.888, 25.092], [1.74, 6.777, 23.394], [2.565, 1.256, 21.623], [5.788, 7.376, 21.482], [2.667, 5.05, 21.628], [1.909, 4.993, 25.402], [3.912, 1.999, 20.172], [3.359, 5.144, 18.934], [8.382, 3.334, 14.56], [0.184, 1.853, 19.376], [7.774, 0.81, 21.627], [8.736, 5.205, 23.633], [0.788, 5.98, 20.047], [0.884, 4.156, 21.298], [6.169, 1.649, 19.483], [2.713, 6.66, 20.25], [3.04, 5.138, 23.693], [0.528, 3.35, 25.073], [7.313, 6.599, 20.302], [8.399, 8.505, 24.039], [9.912, 1.385, 25.361], [4.109, 9.066, 18.62], [9.8, 5.314, 21.904], [0.97, 10.443, 19.504], [7.396, 10.299, 24.036], [5.9, 5.399, 18.904], [9.933, 5.176, 25.414], [2.394, 9.18, 13.101], [5.413, 8.353, 23.255], [7.466, 6.985, 22.899], [4.806, 7.144, 19.645], [3.958, 6.729, 24.754], [4.324, 10.486, 23.94], [8.699, 1.478, 19.128], [0.695, 1.556, 17.452], [9.416, 6.81, 20.601], [5.02, 1.805, 21.916], [5.579, 3.998, 20.401], [0.704, 10.235, 24.966], [9.009, 5.601, 15.389], [4.928, 4.547, 17.225], [4.428, 3.721, 14.594], [10.427, 8.8, 17.155], [8.146, 8.312, 16.559], [2.742, 4.499, 11.6], [9.348, 6.966, 18.428], [3.677, 2.701, 18.238], [6.597, 8.02, 16.712], [9.153, 8.339, 17.807], [8.028, 4.913, 14.504], [5.967, 9.134, 17.539], [3.52, 4.144, 17.748], [6.086, 7.994, 15.254], [3.971, 0.126, 19.687], [10.384, 4.735, 17.362], [7.555, 4.4, 18.533], [2.907, 3.228, 12.305], [1.144, 9.911, 13.709], [10.328, 9.191, 13.29], [2.455, 4.303, 16.685], [9.816, 3.67, 19.835], [1.364, 5.169, 11.931], [8.529, 9.248, 18.829], [1.817, 2.961, 19.965]]}, "structure_after_r2SCAN": {"cell_angstrom": [10.5, 10.5, 31.0], "elements": "O O Si Si Si O O O Si O O Si O O Si O Si O Si Si O O O O O Si O Si O O O O Si O Si Si O O Si O O O O Si O O O O O O Si O O Si O O O O O O Si O Si O Si Si O O O Si Si O O O O O O O Hf O O Hf O Hf O Hf Hf O Hf O Hf Hf O O Hf O O O Hf O O O O O O Hf O O Hf O O Hf O O Hf O Hf O Hf O Hf Hf Hf O Hf O Hf O O O Hf O O O O O O O O O Hf O O Hf O O Ba O O P O O P P P O P O O Ba O O P O O O O O O", "tags": "1110001110011001101110100001111000000010001001111010111100111110101110002211112111212211122112112221222112211121111121111221221112121211221111121111111111111111111111111", "positions_angstrom": [[4.451, 9.605, 11.158], [9.787, 0.696, 10.956], [0.163, 5.871, 11.004], [5.177, 0.056, 7.222], [10.236, 8.836, 7.607], [8.065, 0.122, 8.921], [3.868, 5.415, 12.163], [2.032, 10.073, 10.529], [6.469, 0.753, 12.879], [1.141, 4.42, 8.001], [4.697, 5.555, 6.041], [0.377, 1.494, 11.839], [8.074, 0.839, 13.345], [2.021, 5.082, 5.636], [1.091, 3.98, 6.435], [10.056, 7.098, 11.805], [4.429, 6.832, 11.56], [6.965, 6.523, 7.184], [9.103, 10.062, 10.048], [6.258, 5.63, 9.631], [0.934, 6.315, 9.641], [5.476, 10.496, 8.784], [7.634, 6.582, 9.483], [4.266, 1.364, 6.822], [8.49, 2.088, 7.192], [3.159, 6.142, 6.167], [2.283, 10.496, 5.851], [5.134, 0.348, 10.335], [7.987, 2.882, 11.851], [1.336, 2.066, 10.665], [5.128, 6.64, 10.133], [9.384, 10.019, 6.811], [2.674, 8.983, 6.365], [4.204, 9.258, 6.942], [2.622, 1.268, 6.835], [8.585, 3.684, 6.848], [8.774, 4.814, 8.028], [2.877, 6.382, 7.754], [2.398, 1.074, 9.97], [6.706, 0.15, 6.615], [2.934, 7.616, 5.483], [1.292, 8.655, 7.196], [1.223, 0.621, 12.939], [8.154, 0.487, 7.342], [1.854, 2.555, 6.256], [8.475, 9.049, 11.142], [2.894, 4.634, 9.999], [5.62, 1.886, 13.503], [6.713, 4.678, 10.821], [9.471, 7.399, 7.415], [8.134, 4.435, 11.546], [7.084, 4.106, 6.257], [7.932, 7.912, 13.388], [8.629, 2.337, 13.232], [6.409, 0.747, 11.202], [6.043, 9.764, 13.329], [10.009, 3.853, 6.002], [5.543, 4.683, 8.404], [3.04, 7.556, 11.147], [9.488, 4.798, 10.71], [9.149, 8.288, 12.407], [5.398, 7.345, 12.714], [2.94, 9.128, 11.455], [2.164, 1.002, 8.394], [6.366, 8.255, 13.656], [2.068, 5.464, 8.817], [10.208, 2.521, 12.874], [3.933, 1.456, 10.263], [8.327, 5.225, 12.942], [8.352, 6.4, 8.047], [6.032, 5.204, 6.931], [10.206, 9.215, 9.188], [9.014, 2.64, 23.657], [1.508, 9.5, 23.038], [9.955, 0.986, 21.386], [6.602, 5.16, 14.738], [1.269, 9.748, 15.133], [2.042, 7.612, 18.919], [2.95, 7.9, 23.487], [5.818, 6.566, 17.198], [7.366, 3.067, 21.598], [1.364, 9.489, 17.522], [9.592, 7.984, 25.302], [5.539, 2.992, 22.42], [1.538, 0.905, 24.963], [2.719, 0.864, 23.3], [6.871, -0.516, 19.474], [4.748, 5.025, 22.414], [7.312, 2.539, 19.658], [3.768, 2.682, 23.453], [8.325, 0.721, 23.452], [0.292, 9.684, 21.411], [3.076, 7.239, 21.539], [6.449, 4.056, 24.198], [5.608, -0.434, 22.482], [5.429, 8.744, 20.507], [9.405, 6.334, 23.416], [6.851, 7.047, 25.228], [5.576, 5.92, 24.276], [3.135, 8.774, 16.905], [9.519, 9.475, 23.162], [1.143, 2.856, 23.164], [1.619, 7.952, 25.117], [6.37, 1.364, 23.408], [9.81, 7.868, 21.069], [0.265, 6.226, 24.877], [1.362, 6.116, 23.178], [2.172, 0.546, 21.399], [5.341, 6.714, 21.297], [2.25, 4.32, 21.396], [1.531, 4.331, 25.186], [3.421, 1.304, 19.894], [2.476, 4.609, 18.511], [8.28, 3.274, 14.506], [-0.244, 1.158, 19.08], [7.354, -0.139, 21.36], [8.358, 4.544, 23.418], [0.355, 5.354, 19.887], [0.438, 3.358, 21.129], [5.734, 1.068, 19.289], [2.257, 5.963, 20.108], [2.662, 4.477, 23.478], [0.15, 2.688, 24.858], [6.963, 6.131, 20.06], [8.021, 7.843, 23.823], [9.534, 0.723, 25.145], [3.889, 8.306, 18.602], [9.387, 4.595, 21.69], [0.481, 9.793, 19.4], [7.018, 9.637, 23.821], [5.793, 4.962, 18.662], [9.555, 4.514, 25.198], [2.335, 9.024, 12.981], [5.035, 7.692, 23.04], [7.073, 6.329, 22.668], [4.34, 6.337, 19.485], [3.58, 6.067, 24.538], [3.946, 9.824, 23.725], [8.247, 0.847, 18.828], [0.573, 0.815, 17.327], [9.088, 6.198, 20.48], [4.597, 1.176, 21.63], [5.38, 3.593, 20.058], [0.326, 9.573, 24.751], [9.099, 5.462, 15.326], [4.519, 4.255, 17.157], [4.432, 3.68, 14.588], [10.243, 8.292, 17.076], [7.919, 7.833, 16.518], [2.728, 4.502, 11.587], [9.087, 6.413, 18.289], [3.403, 2.285, 18.072], [6.353, 7.842, 16.664], [8.974, 7.823, 17.741], [8.037, 4.873, 14.49], [5.9, 8.995, 17.55], [3.125, 3.671, 17.503], [5.921, 8.045, 15.205], [3.225, -0.416, 19.032], [10.317, 4.265, 17.304], [7.334, 3.853, 18.179], [2.895, 3.217, 12.256], [1.139, 9.761, 13.685], [10.279, 9.16, 13.212], [2.283, 3.642, 16.247], [9.447, 2.989, 19.572], [1.354, 5.171, 11.906], [8.35, 8.686, 18.802], [1.419, 2.242, 19.732]]}, "run_times": ["melt and quench of 2 cells with the learned potential PET-MAD, 64 runs (169 atoms): 2,009 to 7,471 s each on 4 vCPUs (AMD EPYC, Intel Xeon).", "r²SCAN relaxation, 128 runs (169 atoms): 152 to 1,384 s each on 16 vCPUs (AMD EPYC, Intel Xeon).", "HSE06 single point, 4 runs (169 atoms): 619 to 763 s each on 16 vCPUs (AMD EPYC)."]}